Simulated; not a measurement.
{"formula": "NaSnAsSe3", "space_group": "P2_1/m", "property": "Mössbauer parameters", "of": {"nucleus": "119Sn"}, "method": {"name": "r²SCAN+rVV10", "program": "dft", "known_error": "In our tests its isomer shifts missed 27 measured ones by 0.12 mm/s on average, and its splittings were typically a quarter off, and too large for tin(II)."}, "notes": ["The parameters are for atoms at rest. Velocities are for the γ ray of 23.87 keV. The splitting has the sign of eQVzz, for the excited level's tabulated quadrupole moment Q of −132 mb (Stone, IAEA, INDC(NDS)-0833, 2021).", "The isomer shift is against CaSnO₃ or SnO₂, from the density at the nucleus by a straight line that is fitted to the measured shifts of 27 sites. How well it ranks similar crystals hasn't been tested.", "Spin–orbit coupling is left out, which can move the gradients at and beside Sn. In our tests it moved some heavy elements' by next to nothing, and Bi's in Bi₂Se₃ by over half."], "caution": "The crystal's structure or ground state is in some doubt; see the notes after the results.", "structure": {"cell": {"a": 7.256, "b": 3.999, "c": 10.218, "beta": 91.09}, "sites": [["Na", "2e", 0.0728, 0.25, 0.1597], ["Sn", "2e", 0.7562, 0.25, 0.4916], ["As", "2e", 0.4598, 0.25, 0.8429], ["Se", "2e", 0.094, 0.25, 0.6617], ["Se", "2e", 0.4236, 0.25, 0.3036], ["Se", "2e", 0.7195, 0.25, -0.0016]], "relaxed_in": "r²SCAN+rVV10", "starting_structure": "a calculated one from the Alexandria database"}, "values": {"sites": {"Sn": {"isomer_shift_mm_per_s": 3.51, "quadrupole_splitting_mm_per_s": 0.6, "Vzz_1e21_V_per_m2": -6.65, "asymmetry": 0.71, "Vzz_axis": "at 46° to its shortest bond (to Se)"}}}, "ground_state": {"method": "r²SCAN+rVV10", "program": "dft", "energy_above_hull_meV_per_atom": 64, "magnetic_order": "none"}, "notes_on_the_results": {"notes": ["By Löwdin's projections, Sn's valence shell holds 1.84 s and 1.78 p electrons, of which the p orbital along the axis of Vzz holds 0.65 electrons, and the two across it 0.57 each on average. These counts move charge from anions to cations, so they compare only between sites with like neighbours, and to about 0.03 electron. In our tests an imbalance of under 0.2 electron followed the gradient poorly. In a few test crystals an s electron was worth about +3.6 mm/s of shift, and a p electron −0.4.", "The remaining notes are on the crystal's structure and ground state.", "The crystal's relaxation moved far from the starting structure.", "The crystal's strongest bonds, judged by their lengths, formed layers before its relaxation, and now form a three-dimensional network.", "In r²SCAN+rVV10, a gap as narrow as this crystal's is often half the real one, or less."]}, "run_times": {"this_property": ["r²SCAN+rVV10 single point with electric field gradients (12 atoms, 140 k-points): 11 s on 16 vCPUs (Intel Xeon).", "r²SCAN+rVV10 single point (12 atoms, 140 k-points): 13 s on 16 vCPUs (Intel Xeon).", "Together these used 6.4 vCPU-minutes."]}}